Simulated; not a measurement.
{"formula": "CaAu3Ga4", "space_group": "P4/mmm", "property": "orbital make-up of the electronic states", "method": {"name": "r²SCAN, with Löwdin's projections of the states", "program": "our DFT code", "known_error": "In our tests on 61 crystals, our DFT code and VASP agreed within 0.05 eV on a centre and 1 point on a share nine times in ten, but another choice of orbitals often changes a share by 10 to 60% of itself, and typically moves a centre by 0.1 eV, or by 0.3 for an early metal's d and 0.7 for a metal's p."}, "notes": ["Our DFT code projects the states on free atoms' orbitals, made orthogonal by Löwdin's method, and our own script averages over energy, so counts and shares are approximate.", "A shell's centre is the mean energy of the middle 80% of its filled states, over all its element's atoms, and its marks are the means around their 10% and 90% points. Its count includes its share of the bonds, so a formally empty shell has one too.", "Energies are from the Fermi level, and states are counted down to −12 eV, or −17 for Ga 4s and Ga 4p. A shell may have gaps between its marks, so its centre is a mean and needn't be a level. Weight in a distant band can pull a mark far out, and the centre too.", "Densities of states are of both spins, and are converged to about 5%, except beside narrow peaks and in dips. Those at the Fermi level are averaged over about 0.1 eV, so beside a steep edge they take in its tail.", "The rest of the states lies in shells that aren't named, such as most elements' outer s, or in no orbital, as between the atoms. Most metals' empty p shells aren't projected on, so their neighbours' counts and shares take in part of that weight.", "The empty d shell of Ca is projected on for the shares, and not for the counts.", "The d shell of Ca is wide enough to take in part of the neighbours' states, so its weight at the Fermi level can be too high.", "These states are calculated without spin–orbit coupling, which would split Au 5d."], "structure": {"cell": {"a": 4.24, "c": 8.86}, "sites": [["Ca", "1a", 0, 0, 0], ["Au", "1b", 0, 0, 0.5], ["Au", "2h", 0.5, 0.5, 0.1538], ["Ga", "4i", 0, 0.5, 0.3245]], "relaxed_in": "r²SCAN", "starting_structure": "a calculated one from the Alexandria database"}, "values": {"filled_shells": {"Au 5d": {"electrons_per_atom": 9.6, "centre_eV": -5.33, "lower_mark_eV": -6.6, "upper_mark_eV": -3.8}, "Ga 4s": {"electrons_per_atom": 1.3, "centre_eV": -6.3, "lower_mark_eV": -9.7, "upper_mark_eV": -1.3}, "Ga 4p": {"electrons_per_atom": 2.2, "centre_eV": -3.8, "lower_mark_eV": -8.3, "upper_mark_eV": -0.6}}, "states_at_the_fermi_level_per_eV_per_atom": 0.34, "mean_states_per_eV_per_atom_in_ranges_from_the_fermi_level": {"−1.5 to 0 eV": 0.39, "−0.3 to 0 eV": 0.35, "0 to 0.3 eV": 0.34, "0 to 1.5 eV": 0.3}, "shares_at_the_fermi_level_percent": {"Ga 4p": 52, "Ga 4s": 11, "Ca 3d": 11, "Au 5d": 9, "the rest": 16}, "states_at_the_fermi_level_per_eV_per_atom_of_its_element": {"Ca 3d": 0.29, "Au 5d": 0.085, "Ga 4s": 0.076, "Ga 4p": 0.35}}, "ground_state": {"method": "r²SCAN", "program": "our DFT code", "energy_above_hull_meV_per_atom": 9, "magnetic_order": "none"}, "notes_on_the_results": {"notes": ["Within 1.5 eV of the Fermi level the density of states, per eV and atom and averaged over about 0.1 eV, is highest (0.45) at −1.10 eV. Within 1.5 eV of the Fermi level it is lowest (0.25) at +1.35 eV."]}, "run_times": {"this_property": ["Our DFT code, r²SCAN single point with density of states, 2 runs (8 atoms, 324 k-points, 2,048-point k-mesh for the density of states): 16 to 18 s each on 16 vCPUs (AMD EPYC).", "Of these, the runs added for the analysis of the shells (methods run: r²SCAN) used 4.3 vCPU-minutes.", "Of these, the runs added for the analysis of the Fermi level (methods run: r²SCAN) used 4.8 vCPU-minutes.", "A calculation may also rest on runs that weren't added for it."]}}